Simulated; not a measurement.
{"formula": "ZnSiP", "space_group": "C2/m", "property": "relaxed structure and formation energy", "method": {"name": "r²SCAN", "program": "dft", "known_error": "On compounds other than oxides and halides in our tests, it missed measured formation enthalpies by 0.06 eV per atom and volumes by 1.6% on average. Its competing phases and elements may have used one too. Put on one zero, their energies agreed within 0.13 meV per atom in nine of ten, but about one magnetic run in fifty ended in another state."}, "notes": ["A learned potential took the relaxation's first steps, and DFT finished it. No distortion of lower symmetry was looked for, except any that an order of spins or orbitals brings, so the crystal may be unstable against one.", "The hull is built from a list of measured and predicted phases of these elements, in the same method. Most of those were relaxed by a learned potential and then loosely by DFT, which in a few left the potential's cell as it was.", "The formation energy is relative to hcp Zn, diamond Si and black P (measured enthalpies usually start from red P or else from white P, which lies higher).", "Our list of phases has no other structure of this formula, so none was compared."], "caution": "Some of these results are doubtful; see the notes after them.", "structure": {"cell": {"a": 6.875, "b": 3.97, "c": 8.817, "beta": 108}, "sites": [["Zn", "4i", 0.166, 0, 0.3631], ["Si", "4i", 0.3151, 0, 0.955], ["P", "4i", 0.1859, 0, 0.6851]], "relaxed_in": "r²SCAN", "before_relaxation": {"source": "a calculated one from the Alexandria database", "space_group": "C2/m", "cell": {"a": 6.934, "b": 4.007, "c": 8.86, "beta": 108.27}, "sites": [["Zn", "4i", 0.1684, 0, 0.3633], ["Si", "4i", 0.3149, 0, 0.9554], ["P", "4i", 0.1835, 0, 0.6848]]}}, "values": {"formation_energy_eV_per_atom": -0.202, "energy_above_hull_meV_per_atom": 67, "cohesive_energy_eV_per_atom": 3.38, "band_gap_eV": 0.0, "states_at_fermi_level_per_eV_per_atom": 0.009, "unenhanced_sommerfeld_coefficient_mJ_per_K2_per_mol_of_atoms": 0.02, "density_g_per_cm3": 3.61, "volume_Å3_per_atom": 19.07, "magnetic_order": "none", "dimensions_of_bonding": 3, "is_polar": false, "nearest_neighbours_Å": {"Si–P": 2.27, "Zn–P": 2.32}, "neighbours": {"Zn": "4 P (1 at 2.32, 2 at 2.33 and 1 at 2.80 Å) [ZnP₄, with angles of 85, 107 and 117°]", "Si": "1 P at 2.27 Å and 3 Si (2 at 2.41 and 1 at 2.42 Å)", "P": "1 Si at 2.27 Å and 4 Zn (1 at 2.32, 2 at 2.33 and 1 at 2.80 Å)"}, "shortest_distances_of_other_pairs_Å": {"Zn–Zn": 3.06, "Zn–Si": 3.47}, "lowest_mixture_of_other_formulas": [{"formula": "ZnSiP2", "space_group": "I-42d", "share_of_atoms": 0.667, "formation_energy_eV_per_atom": -0.404, "structure_is_from": "the Materials Project"}, {"formula": "Si", "share_of_atoms": 0.167}, {"formula": "Zn", "share_of_atoms": 0.167}], "energy_above_that_mixture_meV_per_atom": 67}, "notes_on_the_results": {"notes": ["The states at the Fermi level are averaged over about 0.1 eV. The mesh of k-points doesn't resolve so few, so they and the Sommerfeld coefficient are only rough.", "Through its 4 P, Zn shares edges with 3 Zn, and corners with 6 Zn (Zn–P–Zn 117°). That count leaves out Si.", "The strongest bonds, judged by their lengths, form a three-dimensional network, which would be layers without the Zn–P bonds of 2.80 Å or more.", "No lower state came from starting with parallel spins.", "Any gap is under 0.05 eV, as the valence and conduction bands touch or nearly do.", "Its bands, in r²SCAN, touch or overlap only slightly, and that functional can close a real gap."]}, "run_times": {"relaxation_and_ground_state": ["The learned potential PET-MAD, first guess at the structure, which DFT may not use (6 atoms): 18 s on 4 vCPUs (AMD EPYC).", "r²SCAN single point, 5 runs (6 atoms): from 9 s (288 k-points, light settings) to 20 s (400 k-points) on 4 vCPUs (AMD EPYC), summing to 66 s.", "r²SCAN relaxation (6 atoms, 192 k-points, 8 steps): 15 s on 4 vCPUs (AMD EPYC).", "r²SCAN relaxation (6 atoms, 768 k-points, 6 steps): 16 s on 16 vCPUs (AMD EPYC).", "r²SCAN single point with band energies, 2 runs (6 atoms, 192 k-points): 6 s (bands at 289 k-points) and 13 s (bands at 1,787 k-points) on 16 vCPUs (AMD EPYC).", "r²SCAN single point with band energies (6 atoms, 192 k-points, bands at 22 k-points): 8 s on 4 vCPUs (AMD EPYC).", "Together these used 16 vCPU-minutes."]}}